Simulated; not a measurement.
{"formula": "ScNbSb", "space_group": "I4/mmm", "property": "Bader charges", "method": {"name": "r²SCAN, with Bader's analysis of the density", "program": "our DFT code", "known_error": "In our tests on over 100 crystals, our DFT code's and VASP's mean charges of an element differed by 0.01 e in the median, and by about 0.3 e at most, in perchlorates, where our DFT code's match a calculation with all the electrons."}, "notes": ["A Bader charge is not an oxidation state: in a salt it's usually smaller, and in an alloy it also counts how the atoms share the space.", "Our own script averages the atoms' charges, and gives any maximum of the density on a bond between two like atoms of a non-metal or metalloid to those atoms.", "Electrons between the atoms, as in an electride, count as an atom's unless the density has a maximum there.", "The values leave out spin–orbit coupling."], "values": {"mean_charges_e": {"Sc": 1.44, "Nb": 0.27, "Sb": -1.71}, "mean_basin_volumes_Å3": {"Sc": 12.3, "Nb": 18.8, "Sb": 32.5}}, "structure": {"cell": {"a": 4.083, "c": 15.259}, "sites": [["Sc", "4e", 0, 0, 0.1682], ["Nb", "4c", 0, 0.5, 0], ["Sb", "4e", 0, 0, 0.3611]], "relaxed_in": "r²SCAN", "starting_structure": "a calculated one, made by putting other elements into a structure from the Materials Project or the Crystallography Open Database and relaxing it with the learned potential PET-OMat"}, "ground_state": {"method": "r²SCAN", "program": "our DFT code", "energy_above_hull_meV_per_atom": 34, "magnetic_order": "none"}, "run_times": {"this_property": ["Our DFT code, r²SCAN single point with Bader charges (6 atoms, 800 k-points): 19 s on 4 vCPUs (AMD EPYC)."]}}